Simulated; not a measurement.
{"step": "CH3CH2OH* → CH3CH2O* + H*", "covered_by": "Cl*, 6 in the cell, or 5.9 a nm²", "face": "Ru(0001)", "about": "Part of a network of reactions for the thermal atomic layer deposition of Ru on itself. The slab was cut from the crystal at rev-vdW-DF2's lattice (a = 2.711, c = 4.276 Å), and is 6.4 Å thick, with its lowest 50% of atoms held. In rev-vdW-DF2's tests of this slab with Cl, CO and an adatom, a finer k-mesh than the energies' moved an energy of adsorption by up to 0.01 eV (0.5%), a wider cell (where the site was the same) by 0.01 eV (0.6%), and more held layers by 0.07 eV (3.3%), where the percentages are of those energies' mean size.", "method": "Plane-wave PAW DFT in our DFT code. rev-vdW-DF2 made the structures and vibrations, from starts that learned potentials proposed, and r²SCAN+rVV10, optB88-vdW and RPBE are single points on those structures. optB88-vdW is close kin to rev-vdW-DF2, so their agreement shows little. RPBE has no dispersion, so it binds large fragments too weakly, to the slab and to each other. A star marks what is adsorbed. Energies are electronic, with no zero-point energy unless they say so. PET-MAD ran with D3 dispersion. The slab is Ru64, with its lowest 32 atoms held, in a cell of 1.02 nm² by 25 Å, with a dipole correction. Its k-mesh is 2×2 shifted for structures and 3×3 shifted for energies, which are extrapolated from a Gaussian smearing of 0.2 eV. Each energy had a search for lower electronic states. rev-vdW-DF2's also tested for a magnet, and the other methods have spin only where it found one. In a bond or a structure the slab's atoms are marked (s) and the layer's (l), and z is from the slab's highest atom under the layer alone. Atoms count as bonded within 1.22 times the sum of their covalent radii plus 0.1 Å, and hollows of different stacking aren't told apart. Wavenumbers are with the slab held still, so by the reduced mass the stretch of a bond to one of its atoms is too low, by up to about half where that atom is much the lighter. The layer is held still too, so the stretch of a heavy atom's bond to one of its light atoms can be several times too low. The layer's copies are spectators, and whatever the equation names is added to them. Every structure has that same count, which stay whole on the slab but are arranged anew, and its energy is taken against the layer alone, as its own search arranged it, which needn't be the lowest way. What is added can squeeze the spectators into the rest of a small cell, which can cost more than on a wide face at this coverage. Only a metal atom that is added, bare or in a complex, may bond to spectators, and not if one of its ligands is their like. Any other bond to one counts as another species, and so as another step. Whether such a layer would form, or last at a process's temperature, isn't tested here. Each reactant and product is at its lowest found, in a cell of its own with the whole layer.", "the_layer_alone_in_rev-vdW-DF2": {"copies_by_their_bonds": {"Cl to 3 Ru": 4, "Cl to 2 Ru": 2}}, "search": "The learned potential PET-MAD began 18 scans and 40 guesses with the bonds half made, tried tops in 64 further arrangements of the spectators, and refined the lowest. DFT tried 3 of its lowest paths, and a lower one may exist. Moves between sites, of the spectators too, are taken to be faster than the step.", "known_errors": ["Against 15 barriers of small molecules on Ru, Rh, Ir and NiAl, derived from measurements (three are those of functionals that match molecular beams, one of them RPBE), the mean absolute error was 0.41 eV (46% of the mean size) in rev-vdW-DF2, 0.50 (55%) in r²SCAN+rVV10, 0.35 (39%) in optB88-vdW and 0.16 (18%) in RPBE. On average rev-vdW-DF2 put the 7 from the gas 0.56 eV (77%) too low, the 5 splittings on the surface 0.29 eV (31%) too low and the 3 recombinations 0.28 eV (22%) too high. In rev-vdW-DF2, 29 differences between them of over 0.2 eV (0.87 on average) were 58% off, and 86% had the right sign. So rev-vdW-DF2 missed our pass mark (0.2 eV and 25%, with differences under 50% off and 85% right in sign). RPBE met it. Trends between faces are barely tested. No measured case had a halogen, a precursor or a large ligand, or was on Mo or a silicide.", "That check is of clean faces. Among spectators only two values were checked, water's binding among O on Ru and CO's barrier to burning among O on Rh (with 0.44 of a layer, against the measured 0.5), and the mean absolute error was 0.18 eV (20% of the mean size) in rev-vdW-DF2, 0.33 (37%) in r²SCAN+rVV10, 0.18 (21%) in optB88-vdW and 0.27 (30%) in RPBE. These are too few for a pass.", "A lower arrangement may exist. A fragment that is no step's reactant has seldom had such a start.", "Of 161 random states and tops on covered faces, a search twice as long from another seed found one lower by over 0.1 eV for 29 (18%), by 1.12 eV at most, and only a higher one for 25. It found one for 1 of the 2 that had none.", "In 14 random cases with no spin in the narrower cells, VASP's r²SCAN+rVV10 gave the saddles' heights over their two ends within 0.008 eV of this program's on average (1.0% of their mean size), and 0.04 eV at worst."], "outcome": "The top is a saddle that was converged on DFT's forces, with a negative curvature along its mode. DFT relaxations from its two sides gave the structures before and after it. Those could stop at 0.05 eV/Å, so either may be a shelf and no true minimum.", "top_above_the_reactants_eV": {"covered": {"rev-vdW-DF2": 0.94, "r²SCAN+rVV10": 1.06, "optB88-vdW": 1.02, "RPBE": 1.09, "range": "0.15 eV, 15% of their mean size (0.12 eV without RPBE)"}, "clean": {"rev-vdW-DF2": 0.72, "r²SCAN+rVV10": 0.77, "optB88-vdW": 0.77, "RPBE": 0.85}}, "top_above_the_free_molecule_eV": {"covered": {"rev-vdW-DF2": -0.04, "r²SCAN+rVV10": -0.1, "optB88-vdW": -0.1, "RPBE": 0.9, "range": "1.00 eV, 351% of their mean size (0.06 eV without RPBE)", "signs": "differ, but only by RPBE's"}, "clean": {"rev-vdW-DF2": -0.12, "r²SCAN+rVV10": -0.25, "optB88-vdW": -0.11, "RPBE": 0.83}}, "top_above_the_products_eV": {"covered": {"rev-vdW-DF2": 0.91, "r²SCAN+rVV10": 1.07, "optB88-vdW": 0.94, "RPBE": 0.67, "range": "0.40 eV, 45% of their mean size (0.16 eV without RPBE)"}, "clean": {"rev-vdW-DF2": 1.47, "r²SCAN+rVV10": 1.6, "optB88-vdW": 1.47, "RPBE": 1.39}}, "reaction_energy_eV": {"covered": {"rev-vdW-DF2": 0.03, "r²SCAN+rVV10": -0.01, "optB88-vdW": 0.08, "RPBE": 0.42, "range": "0.43 eV, 319% of their mean size (0.09 eV without RPBE)", "signs": "too near zero to tell"}, "clean": {"rev-vdW-DF2": -0.75, "r²SCAN+rVV10": -0.83, "optB88-vdW": -0.7, "RPBE": -0.54}}, "rise_of_the_top_from_the_clean_face_eV": {"rev-vdW-DF2": 0.08, "r²SCAN+rVV10": 0.15, "optB88-vdW": 0.01, "RPBE": 0.08, "range": "0.14 eV, of values near zero (0.14 eV without RPBE)", "signs": "too near zero to tell"}, "rates": {"about": "By transition-state theory, at kT/h over the highest in free energy of the top and the two sides, with no tunnelling, diffusion or count of equivalent paths. Where two fragments meet, a constant is per site, and is to be multiplied by both coverages. The adsorbate's atoms vibrate harmonically on a rigid slab, with imaginary modes and those under 50 cm⁻¹ raised to that, which understates the entropy of what is loosely bound. They leave out the layer's own vibrations and the entropy of its arrangements.", "°C": [200, 300, 400], "forward": {"rev-vdW-DF2_zero_point_change_to_the_top_eV": -0.23, "rev-vdW-DF2_prefactor_over_the_top_at_300_°C_per_s": "3.9e+12", "log10_rate_constant_per_s": {"rev-vdW-DF2": [4.9, 6.3, 7.3], "r²SCAN+rVV10": [3.7, 5.3, 6.5], "optB88-vdW": [4.1, 5.7, 6.8], "RPBE": [3.4, 5.0, 6.2], "range": [1.5, 1.3, 1.1], "range_without_RPBE": [1.2, 1.0, 0.8]}}, "backward": {"rev-vdW-DF2_zero_point_change_to_the_top_eV": -0.09, "rev-vdW-DF2_prefactor_over_the_top_at_300_°C_per_s": "2.8e+13", "log10_rate_constant_per_s": {"rev-vdW-DF2": [4.6, 6.2, 7.4], "r²SCAN+rVV10": [2.9, 4.9, 6.2], "optB88-vdW": [4.3, 6.0, 7.2], "RPBE": [7.2, 8.4, 9.2], "range": [4.3, 3.5, 3.0], "range_without_RPBE": [1.7, 1.3, 1.2]}}, "from_the_gas": {"about": "Of an ideal gas that is trapped at every collision, and then either leaves or takes this step, on 15 sites a nm². It assumes a free way to where the path begins, which may be a ready hole in the layer, so the real chance may be orders of magnitude lower.", "collisions_per_site_and_s_at_10_Pa": [12000.0, 11000.0, 10000.0], "log10_chance_per_collision_if_the_way_in_is_free": {"rev-vdW-DF2": [-2.0, -2.2, -2.4], "r²SCAN+rVV10": [-1.4, -1.7, -1.9], "optB88-vdW": [-1.3, -1.7, -1.8], "RPBE": [-12.0, -10.5, -9.4], "range": [10.7, 8.8, 7.6], "range_without_RPBE": [0.7, 0.5, 0.6]}}}, "in_rev-vdW-DF2": {"apart": {"CH3CH2OH*": "O to 1 Ru", "CH3CH2O*": "O to 3 Ru", "H*": "H to 3 Ru"}, "along_the_path": {"before": {"eV_against_the_top_on_the_structures_mesh": -0.94, "parting_O8–H9_Å": 0.98, "bonded": "O to 1 Ru"}, "top": {"eV_against_the_top_on_the_structures_mesh": 0.0, "parting_O8–H9_Å": 1.44, "bonded": "O to 1 Ru; H to 1 Ru"}, "after": {"eV_against_the_top_on_the_structures_mesh": -0.51, "parting_O8–H9_Å": 2.41, "bonded": "O to 1 Ru; H to 3 Ru"}}, "at_the_top": {"bonds_to_the_slab_Å": {"O8–Ru(s)": [2.06], "H9–Ru(s)": [1.96]}, "own_bonds_Å": {"C1–H2": 1.1, "C1–H3": 1.1, "C1–H4": 1.1, "C1–C5": 1.52, "C5–H6": 1.1, "C5–H7": 1.1, "C5–O8": 1.43}, "bader_charge_e": -0.3, "bader_charges_e": {"C1": 0.03, "H2": 0.01, "H3": 0.01, "H4": 0.01, "C5": 0.48, "H6": 0.01, "H7": 0.01, "O8": -0.95, "H9": 0.1}, "work_function_eV": {"the_layer_alone": 5.26, "with_it": 5.05}, "wavenumbers_cm-1": "1170i 22 73 125 159 187 237 268 495 553 787 866 952 997 1071 1119 1247 1326 1353 1427 1432 1450 2911 2943 2953 3015 3024", "to_the_nearest_spectators_Å": ["H7–Cl(l) 2.84", "H7–Cl(l) 2.87", "H6–Cl(l) 2.89"], "structure_Å": "C1 0.00 0.00 4.41; H2 0.50 0.51 5.25; H3 0.25 -1.07 4.45; H4 -1.09 0.10 4.53; C5 0.46 0.61 3.10; H6 1.54 0.50 2.96; H7 0.22 1.69 3.07; O8 -0.23 -0.06 2.03; H9 -1.16 0.73 1.27; Ru(s) 0.22 -0.12 0.02; Ru(s) -1.18 2.25 0.03; Cl(l) -1.28 3.82 1.94; Cl(l) 2.23 3.46 2.04; Cl(l) 3.60 -1.30 2.05"}}, "doubts": ["The barrier to getting through the layer from the gas has no estimate here, and may be what limits this step."], "run_times": ["a search for a fragment's layers with the learned potential PET-MAD (77 atoms): 969 s on 16 vCPUs (AMD EPYC).", "anneals by molecular dynamics, and relaxations with a learned potential, and not DFT (70 atoms): 92 s on one shared H100.", "relaxations with a learned potential, and not DFT (70 atoms): 1 s on one shared H100.", "rev-vdW-DF2 relaxation of a slab in our DFT code, 4 runs (70 atoms): 33 to 39 s each on 16 vCPUs (AMD EPYC).", "rev-vdW-DF2 single point on a slab in our DFT code, with a search for lower electronic states, 4 runs (70 to 79 atoms): 27 to 347 s each on 16 vCPUs (AMD EPYC, Intel Xeon).", "a search for a fragment's poses with the learned potential PET-MAD (73 atoms): 153 s on 16 vCPUs (AMD EPYC).", "a search for a step's saddles with the learned potential PET-MAD, 2 runs (73 to 79 atoms): 774 to 1,264 s each on 16 vCPUs (AMD EPYC).", "a search for a fragment's poses among spectators with the learned potential PET-MAD (79 atoms): 726 s on 16 vCPUs (Intel Xeon).", "rev-vdW-DF2 search for a saddle and its ends in our DFT code, with the learned potential PET-MAD choosing the steps (79 atoms): 2,206 s on 16 vCPUs (Intel Xeon).", "r²SCAN+rVV10 single point on a slab in our DFT code, with a search for lower electronic states, 2 runs (70 to 79 atoms): 141 to 401 s each on 16 vCPUs (AMD EPYC, Intel Xeon).", "optB88-vdW single point on a slab in our DFT code, with a search for lower electronic states, 2 runs (70 to 79 atoms): 41 to 200 s each on 16 vCPUs (AMD EPYC, Intel Xeon).", "RPBE single point on a slab in our DFT code, with a search for lower electronic states, 2 runs (70 to 79 atoms): 38 to 54 s each on 16 vCPUs (AMD EPYC).", "rev-vdW-DF2 force constants of an adsorbate by finite differences in our DFT code, 2 runs (79 atoms): 447 to 539 s each on 16 vCPUs (AMD EPYC, Intel Xeon)."]}